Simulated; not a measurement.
{"formula": "CrMn2Ni", "space_group": "P4/mmm", "property": "magnetocrystalline anisotropy and orbital moments", "method": {"name": "r²SCAN with spin–orbit coupling, in the projected form, by second variation, summed by tetrahedra", "program": "dft", "known_error": "On 20 ferromagnetic metals in our tests, given their measured structures and orders, it had the measured easy direction for 16 and the anisotropy constant within a factor of two for 10, but another order can reverse its sign. r²SCAN has no unique form for spins that can tilt. On 60 random magnets with small cells, in the DFT code but with smearing, older PAW data and coarser k-meshes, the spin–orbit part in its multicollinear form, which we trust less, differed from the projected form's by a median of 21%, and had the other sign for 6. In the projected form, second variation came within 10% of self-consistent runs for 56 of the 58 of those that had both."}, "notes": ["In the calculated order, spins are parallel out to 2.54 Å, and opposed in all of the Cr–Mn pairs at 2.60 Å and in none of the Mn–Mn pairs at 2.80 Å. The real crystal's pattern can be another.", "The anisotropy is for 0 K, and includes the dipolar energy. We haven't tested the orbital moments against measurements.", "The remaining notes are on the crystal's structure and ground state.", "r²SCAN can give a metal moments that are too large, or that the real one lacks, and can choose the wrong order.", "r²SCAN's large moments on Mn made several metals' volumes over 5% too large in our tests."], "structure": {"cell": {"a": 3.001, "c": 5.807}, "sites": [["Cr", "1a", 0, 0, 0], ["Mn", "2h", 0.5, 0.5, 0.259], ["Ni", "1b", 0, 0, 0.5]], "relaxed_in": "r²SCAN", "starting_structure": "a calculated one from the Alexandria database"}, "values": {"anisotropy_constant_MJ_per_m3": -0.42, "anisotropy_energy_meV_per_magnetic_atom": -0.034, "easy_plane_at_right_angles_to": "c", "direction_is_clear_of_the_k_point_error": true, "field_that_turns_it_out_of_the_plane_T": 0.87, "spin_magnetisation_T": 1.21, "orbital_moments_μB": {"spins along c": {"Cr": -0.012, "Mn": 0.01, "Ni": 0.05}, "spins along a": {"Cr": -0.012, "Mn": 0.01, "Ni": 0.051}}}, "ground_state": {"method": "r²SCAN", "program": "dft", "energy_above_hull_meV_per_atom": 0, "magnetic_order": "ferrimagnetic"}, "notes_on_the_results": {"notes": ["Spin–orbit coupling is added to the collinear state by second variation. In r²SCAN the spin moments within atomic spheres are Cr −2.78, Mn 3.68, Ni 0.94 μB. The magnetic atoms are taken to be those of Cr, Mn and Ni.", "The spins lie in the plane at right angles to c. Along c they cost 0.0341 meV per magnetic atom more, so K = −0.42 MJ/m³, to within about 0.02 from the k-points and how they are summed.", "In meV per magnetic atom, the energy along a less that along c is made of −0.0083 from spin–orbit coupling in second variation with smearing, −0.0010 from removing the smearing and −0.0248 from the dipolar fields between the atoms (without a sample's shape). Half the change in each element's spin–orbit energy is Cr −0.0172, Mn +0.0034, Ni +0.0056. That splits what two elements cause together equally between them, and would add up to the first part if second order were exact.", "Orbital moments are means over a site's atoms, projected on orthogonalised (Löwdin) atomic orbitals, in second variation, and positive where parallel to the atom's spin.", "As a magnet it has no easy axis, and so no magnetic hardness.", "The dipolar part is summed over the spin density of the run without spin–orbit coupling. It leaves out each atom's field on itself, taking an atom to be all the points that lie nearest to it. With touching spheres as the atoms, it would be −0.0242 meV per magnetic atom, in place of −0.0248.", "In its projected form, r²SCAN sees the spin density only along the direction that is being tested, so a tilt of the spins away from that direction has no exchange field.", "The finest k-mesh has 6,912 points. The directions' energies are summed on it by tetrahedra, which have no smearing but converge more slowly with the k-mesh. The density, the spin and orbital moments and the elements' shares have a Gaussian smearing of 0.1 eV. The PAW data and the cutoff, of 528 eV, are the defaults of the DFT code."]}, "run_times": {"this_property": ["r²SCAN single point (4 atoms, 864 k-points, spin-polarised): 7 s on 4 vCPUs (Intel Xeon).", "NumPy and SciPy, dipolar sum over the spin density: 1 s on 4 vCPUs (Intel Xeon).", "r²SCAN single point with force-theorem magnetic anisotropy, continued from the converged state (4 atoms, 864 k-points, 6,912-point k-mesh for the non-self-consistent bands, spin-polarised): 61 s on 4 vCPUs (Intel Xeon).", "Together these used 4.6 vCPU-minutes."]}}